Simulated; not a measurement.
{"formula": "YNi2Sn2", "space_group": "I4/mmm", "property": "Bader charges", "method": {"name": "r²SCAN, with Bader's analysis of the density", "program": "our DFT code", "known_error": "In our tests on over 100 crystals, our DFT code's and VASP's mean charges of an element differed by 0.01 e in the median, and by about 0.3 e at most, in perchlorates, where our DFT code's match a calculation with all the electrons."}, "notes": ["A Bader charge is not an oxidation state: in a salt it's usually smaller, and in an alloy it also counts how the atoms share the space.", "Our own script averages the atoms' charges, and gives any maximum of the density on a bond between two like atoms of a non-metal or metalloid to those atoms.", "Electrons between the atoms, as in an electride, count as an atom's unless the density has a maximum there.", "The values leave out spin–orbit coupling."], "values": {"mean_charges_e": {"Y": 1.73, "Ni": -0.52, "Sn": -0.34}, "mean_basin_volumes_Å3": {"Y": 17.2, "Ni": 16.2, "Sn": 24.0}}, "structure": {"cell": {"a": 4.339, "c": 10.383}, "sites": [["Y", "2a", 0, 0, 0], ["Ni", "4d", 0, 0.5, 0.25], ["Sn", "4e", 0, 0, 0.3648]], "relaxed_in": "r²SCAN", "starting_structure": "a calculated one from the Open Quantum Materials Database"}, "ground_state": {"method": "r²SCAN", "program": "our DFT code", "energy_above_hull_meV_per_atom": 77, "magnetic_order": "none"}, "notes_on_the_results": {"notes": ["The remaining notes are on the crystal's structure and ground state.", "Another structure of this formula, one built by analogy in space group P4/nmm, lies 63 meV per atom below the crystal."]}, "run_times": {"this_property": ["Our DFT code, r²SCAN single point with Bader charges (5 atoms, 864 k-points): 19 s on 4 vCPUs (Intel Xeon)."]}}